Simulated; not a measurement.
{"formula": "Sr3Ta2O8", "space_group": "C2/c", "property": "spin–orbit splittings at the band edges", "method": {"name": "r²SCAN with spin–orbit coupling", "program": "dft", "known_error": "In our tests on 11 semiconductors with no atom heavier than tellurium, r²SCAN's split-off energies were typically 5% under the measured ones (in Carrier and Wei, arXiv:cond-mat/0403409), while its gaps are usually too narrow, and its spin splittings have had only one test against measurement (Sakano et al., arXiv:1205.3005)."}, "notes": ["The bands, and so the gap, were made self-consistent with spin–orbit coupling, with no atom moved.", "The crystal has an inversion, which with time reversal keeps every level twofold, so no band's spins are split.", "Coordinates of k are in the reciprocal axes of the conventional cell.", "The remaining notes are on the crystal's structure and ground state.", "In a wide-gap oxide of Ti, V, Nb, Ta, Mo or W, the gap in r²SCAN is typically 0 to 15% below the measured edge of absorption, by our tests."], "values": {"r²SCAN_gap_without_the_coupling_eV": 4.46, "r²SCAN_gap_with_the_coupling_eV": 4.44, "valence_top_at": "Γ", "conduction_bottom_at": "near k = (0, 0.44, 0)", "valence_spin_splitting_meV": 0, "valence_spin_splitting_coefficient_α_eV_Å": 0, "conduction_spin_splitting_meV": 0, "conduction_spin_splitting_coefficient_α_eV_Å": 0}, "structure": {"cell": {"a": 9.884, "b": 9.082, "c": 9.61, "beta": 112.72}, "sites": [["Sr", "4e", 0, 0.2393, 0.25], ["Sr", "8f", 0.1845, 0.0534, 0.0027], ["Ta", "8f", 0.0668, 0.357, 0.6228], ["O", "8f", 0.0467, 0.4499, 0.4134], ["O", "8f", 0.0552, 0.1774, 0.5208], ["O", "8f", 0.1199, 0.2914, 0.8459], ["O", "8f", 0.2311, 0.0886, 0.297]], "relaxed_in": "r²SCAN", "starting_structure": "a calculated one from the Alexandria database"}, "ground_state": {"method": "r²SCAN", "program": "dft", "energy_above_hull_meV_per_atom": 68, "magnetic_order": "none"}, "notes_on_the_results": {"notes": ["Without the coupling, neither edge is a threefold level that lies clear of the other bands, so no split-off energy is given."]}, "run_times": {"this_property": ["r²SCAN+SOC single point with band energies (26 atoms, 30 k-points, with a search for the band edges over many further k-points): 44 s on 16 vCPUs (AMD EPYC)."]}}